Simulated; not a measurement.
{"material": "amorphous Hf₂Sc₂O₇ on GaP", "family": "amorphous insulators on silicon, germanium and other cubic channels", "design": {"channel": "GaP", "host": "Hf", "guest": "Sc", "share": 0.5, "nitrogen": 0}, "what": "one periodic stack of amorphous Hf₂Sc₂O₇ and GaP(001), with two interfaces", "formula": "Ga48Hf22Sc22O89P40", "method": "A stack is periodic, with two abrupt interfaces on GaP(001), and has no native oxide, interlayer, hydrogen or fixed charge. Both of the channel's faces end in Ga. The insulator has just enough extra anions to take the electrons of the faces' cut bonds. The insulator was melted and quenched between the faces by the learned potential PET-MAD, with every mass set to 25 u, under restraints that keep the channel whole, its back bonds free of anions, the anions apart and the film unpolarised. Then r²SCAN relaxed it for up to about eight steps at one k-point, with the channel's inner planes held, and lined up the two sides by the potentials at their atoms. The insulator's edges are medians over 6 cells of the glass alone, which PET-MAD quenched and r²SCAN relaxed. They are from PBE0 with 1/ε∞ of exact exchange, in one snapshot of PET-MAD's zero-point and 300 K vibrations. The channel's edges are HSE06's at r²SCAN's lattice, with the valence edge raised as spin–orbit coupling raises r²SCAN's. The code is our DFT code, but for the channel's lattice and spin–orbit shift and the glass's ε∞, which are VASP's.", "check_against_measurements": {"summary": "This method failed its check, against internal photoemission from one group on 12 channels and photoemission from seven groups on silicon. Between channels, a change in the insulator's conduction edge over the channel's valence edge was 0.68 eV off (root mean square), where 0.5 was allowed and predicting no change gives 0.70. A change of insulator was 0.69 eV off for electrons, against 0.64, and 0.87 for holes, against 0.92. Without silica, both were about twice as far off as predicting no change. Against internal photoemission, the conduction edges of insulators other than silica lay 0.5 eV too low on silicon, on average, and 0.5 eV too high on germanium. Barriers for holes were 0.7 eV too high on average, and Al₂O₃'s and HfO₂'s on silicon 0.9 to 2.3 eV too high. Nine of the alloy channels weren't compared, SiGe among them. The channel's gap, which the barrier for electrons subtracts, is unchecked, as are the density, the permittivity and the bonds.", "properties": {}}, "caveats": ["The potential feels no long-range field, and it sets where the ions near the interface end up, and so the interface's dipole. Melting eight pairs again in r²SCAN moved their mean barriers by up to 0.7 eV, and the standard errors leave that out.", "A stack has a gap if r²SCAN gives it over 0.3 eV at its one k-point. The others are averaged in, and the mean is unsound if they are the majority.", "By our own rule, a cell is partly crystallised if its cations' strongest Bragg peak is over half a perfect crystal's. Glassy ones have 0.15 to 0.4 of it, and some lie between.", "The hybrid's gaps of these glasses can miss those of real films by about 2 eV either way. Silica's is 9.9 eV against a measured 8.9 (Afanas'ev and Stesmans, 2000)."], "this_stack": {"electron_barrier_ev": 1.088, "hole_barrier_ev": 2.753, "r2scan_gap_at_one_k_point_ev": 2.006}, "mean_of_all_stacks": {"electron_barrier_ev": 1.483, "hole_barrier_ev": 2.359, "percent_with_a_gap": 100.0}, "partly_crystallised": false, "strongest_bragg_peak_of_the_cations": 0.226, "mean_atom_of_the_channel_faces": {"bonds_to_insulator_anions": 2.125, "bonds_to_insulator_cations": 0.062, "bonds_along_the_face": 0.0, "share_with_under_four_bonds": 0.0}, "largest_force_left_ev_angstrom": 0.069, "quench_ps": 14.1, "structure_from_learned_potential": {"lattice_angstrom": [[10.9, 0.0, 0.0], [0.0, 10.9, 0.0], [0.0, 0.0, 30.084]], "sites_fractional": [["Ga", 0.9699, 0.9597, 0.4538], ["Ga", 0.2716, 0.2541, 0.4495], ["Ga", 0.0479, 0.5448, 0.4733], ["Ga", 0.263, 0.7644, 0.4511], ["Ga", 0.483, 0.983, 0.4463], ["Ga", 0.7041, 0.2041, 0.4535], ["Ga", 0.48, 0.4992, 0.4514], ["Ga", 0.7404, 0.7289, 0.4442], ["P", 0.1237, 0.3805, 0.4151], ["P", 0.3715, 0.1184, 0.4029], ["P", 0.12, 0.8707, 0.4078], ["P", 0.3732, 0.6293, 0.4048], ["P", 0.6254, 0.3741, 0.4111], ["P", 0.8696, 0.1178, 0.4125], ["P", 0.615, 0.862, 0.4043], ["P", 0.8883, 0.607, 0.4111], ["Ga", 0.9987, 0.2522, 0.3667], ["Ga", 0.2429, 0.9954, 0.3611], ["Ga", 0.9955, 0.7423, 0.363], ["Ga", 0.2441, 0.4951, 0.3637], ["Ga", 0.5009, 0.2521, 0.3623], ["Ga", 0.748, 0.9961, 0.3632], ["Ga", 0.4956, 0.7452, 0.3586], ["Ga", 0.7544, 0.4934, 0.3644], ["P", 0.125, 0.125, 0.317], ["P", 0.375, 0.375, 0.317], ["P", 0.125, 0.625, 0.317], ["P", 0.375, 0.875, 0.317], ["P", 0.625, 0.125, 0.317], ["P", 0.875, 0.375, 0.317], ["P", 0.625, 0.625, 0.317], ["P", 0.875, 0.875, 0.317], ["Ga", 0.0, 0.0, 0.2717], ["Ga", 0.25, 0.25, 0.2717], ["Ga", 0.0, 0.5, 0.2717], ["Ga", 0.25, 0.75, 0.2717], ["Ga", 0.5, 0.0, 0.2717], ["Ga", 0.75, 0.25, 0.2717], ["Ga", 0.5, 0.5, 0.2717], ["Ga", 0.75, 0.75, 0.2717], ["P", 0.125, 0.375, 0.2265], ["P", 0.375, 0.125, 0.2265], ["P", 0.125, 0.875, 0.2265], ["P", 0.375, 0.625, 0.2265], ["P", 0.625, 0.375, 0.2265], ["P", 0.875, 0.125, 0.2265], ["P", 0.625, 0.875, 0.2265], ["P", 0.875, 0.625, 0.2265], ["Ga", 0.0, 0.25, 0.1812], ["Ga", 0.25, 0.0, 0.1812], ["Ga", 0.0, 0.75, 0.1812], ["Ga", 0.25, 0.5, 0.1812], ["Ga", 0.5, 0.25, 0.1812], ["Ga", 0.75, 0.0, 0.1812], ["Ga", 0.5, 0.75, 0.1812], ["Ga", 0.75, 0.5, 0.1812], ["P", 0.125, 0.125, 0.1359], ["P", 0.375, 0.375, 0.1359], ["P", 0.125, 0.625, 0.1359], ["P", 0.375, 0.875, 0.1359], ["P", 0.625, 0.125, 0.1359], ["P", 0.875, 0.375, 0.1359], ["P", 0.625, 0.625, 0.1359], ["P", 0.875, 0.875, 0.1359], ["Ga", 0.0043, 0.998, 0.0873], ["Ga", 0.2567, 0.2413, 0.0906], ["Ga", 0.0046, 0.4968, 0.0929], ["Ga", 0.2471, 0.7521, 0.0881], ["Ga", 0.4954, 0.0049, 0.0902], ["Ga", 0.7528, 0.2467, 0.0873], ["Ga", 0.502, 0.502, 0.0891], ["Ga", 0.7476, 0.752, 0.0915], ["P", 0.1353, 0.3749, 0.0494], ["P", 0.3667, 0.1124, 0.0413], ["P", 0.135, 0.8824, 0.0389], ["P", 0.3759, 0.6268, 0.0415], ["P", 0.6291, 0.3796, 0.0418], ["P", 0.8776, 0.1162, 0.0372], ["P", 0.6286, 0.8864, 0.047], ["P", 0.8775, 0.6234, 0.0511], ["Ga", 0.01, 0.2568, 0.0027], ["Ga", 0.2737, 0.9719, 0.9754], ["Ga", 0.9919, 0.7541, 0.0057], ["Ga", 0.271, 0.4768, 0.9995], ["Ga", 0.4929, 0.2496, 0.0043], ["Ga", 0.7584, 0.9759, 0.9911], ["Ga", 0.4945, 0.7753, 0.004], ["Ga", 0.7833, 0.4881, 0.0015], ["Sc", 0.8375, 0.99, 0.8829], ["O", 0.2407, 0.696, 0.6682], ["O", 0.6435, 0.7243, 0.8777], ["O", 0.9597, 0.3677, 0.882], ["Sc", 0.7686, 0.7563, 0.8302], ["Hf", 0.5695, 0.1171, 0.9002], ["Hf", 0.164, 0.7052, 0.9076], ["O", 0.741, 0.2357, 0.5114], ["O", 0.6275, 0.4423, 0.6492], ["Sc", 0.6443, 0.0789, 0.5457], ["O", 0.5978, 0.1727, 0.6754], ["O", 0.5747, 0.3902, 0.5639], ["O", 0.48, 0.5666, 0.509], ["O", 0.9804, 0.1812, 0.551], ["O", 0.259, 0.1955, 0.5084], ["O", 0.5847, 0.0889, 0.4788], ["O", 0.4815, 0.1722, 0.5723], ["Hf", 0.35, 0.8119, 0.703], ["Sc", 0.5891, 0.821, 0.604], ["Hf", 0.312, 0.304, 0.7172], ["O", 0.2541, 0.099, 0.9275], ["O", 0.2567, 0.0344, 0.8205], ["O", 0.1799, 0.9876, 0.585], ["O", 0.9503, 0.6089, 0.6398], ["O", 0.715, 0.4314, 0.8427], ["O", 0.4735, 0.309, 0.7483], ["O", 0.0492, 0.657, 0.9598], ["O", 0.851, 0.8298, 0.9813], ["O", 0.2804, 0.8061, 0.7654], ["Hf", 0.8292, 0.3004, 0.8436], ["O", 0.2351, 0.349, 0.8615], ["O", 0.4137, 0.8775, 0.9629], ["O", 0.5216, 0.9351, 0.56], ["O", 0.2527, 0.9252, 0.6626], ["Sc", 0.6319, 0.4623, 0.7869], ["O", 0.0301, 0.7078, 0.7267], ["O", 0.983, 0.0273, 0.9151], ["O", 0.8198, 0.4694, 0.5855], ["O", 0.1809, 0.8769, 0.9335], ["O", 0.2035, 0.6341, 0.4878], ["Hf", 0.8098, 0.4725, 0.6572], ["O", 0.3745, 0.3499, 0.9754], ["O", 0.5215, 0.6405, 0.6008], ["O", 0.5127, 0.7982, 0.6673], ["O", 0.1277, 0.8249, 0.8533], ["Sc", 0.5471, 0.6013, 0.6686], ["O", 0.4821, 0.964, 0.8747], ["O", 0.9601, 0.3676, 0.7959], ["O", 0.8658, 0.8002, 0.8856], ["O", 0.1966, 0.5932, 0.7975], ["Sc", 0.8512, 0.779, 0.6395], ["O", 0.5826, 0.7147, 0.9562], ["O", 0.7327, 0.6488, 0.6759], ["O", 0.9472, 0.4851, 0.711], ["Hf", 0.2338, 0.4067, 0.6222], ["O", 0.9774, 0.0537, 0.6412], ["O", 0.6886, 0.6448, 0.7814], ["O", 0.2311, 0.281, 0.7784], ["O", 0.9668, 0.6505, 0.519], ["Sc", 0.6312, 0.5658, 0.5539], ["O", 0.2093, 0.2247, 0.6097], ["O", 0.0626, 0.5739, 0.8771], ["Sc", 0.3187, 0.6097, 0.542], ["O", 0.4973, 0.1244, 0.8042], ["Sc", 0.0988, 0.4454, 0.8327], ["Hf", 0.2689, 0.2896, 0.9232], ["Hf", 0.5557, 0.28, 0.6235], ["Hf", 0.4177, 0.9556, 0.8072], ["O", 0.4517, 0.4767, 0.8106], ["O", 0.7035, 0.9668, 0.9312], ["O", 0.4853, 0.9375, 0.7419], ["Hf", 0.4814, 0.7867, 0.9009], ["O", 0.7346, 0.1588, 0.8725], ["O", 0.06, 0.9378, 0.7675], ["Sc", 0.1294, 0.2778, 0.5461], ["Sc", 0.6471, 0.8848, 0.7078], ["O", 0.9053, 0.3816, 0.9838], ["O", 0.9643, 0.1515, 0.7436], ["O", 0.0128, 0.9266, 0.5115], ["O", 0.8154, 0.8215, 0.7258], ["O", 0.7347, 0.2613, 0.7779], ["O", 0.0954, 0.2828, 0.9497], ["O", 0.3599, 0.8938, 0.4792], ["Sc", 0.4308, 0.3114, 0.5317], ["Hf", 0.377, 0.6365, 0.7918], ["O", 0.7186, 0.9189, 0.6457], ["O", 0.2237, 0.1479, 0.7059], ["Sc", 0.1826, 0.7966, 0.6113], ["Hf", 0.9981, 0.551, 0.575], ["Hf", 0.8778, 0.3181, 0.7387], ["O", 0.3398, 0.6764, 0.898], ["O", 0.4385, 0.2426, 0.8849], ["Hf", 0.1217, 0.1168, 0.7803], ["O", 0.0284, 0.113, 0.8355], ["O", 0.734, 0.0459, 0.7242], ["Hf", 0.8525, 0.7981, 0.5298], ["O", 0.4363, 0.6366, 0.7274], ["O", 0.7501, 0.7288, 0.5857], ["Sc", 0.7795, 0.1103, 0.659], ["O", 0.5732, 0.164, 0.9615], ["O", 0.9878, 0.8118, 0.5935], ["O", 0.8359, 0.8575, 0.4652], ["O", 0.7895, 0.9362, 0.8162], ["Sc", 0.9846, 0.0054, 0.5699], ["O", 0.4498, 0.7752, 0.8267], ["O", 0.3101, 0.7871, 0.5643], ["O", 0.925, 0.6856, 0.8004], ["Sc", 0.3884, 0.294, 0.8218], ["Hf", 0.0963, 0.7631, 0.789], ["Sc", 0.8766, 0.9778, 0.7608], ["O", 0.056, 0.391, 0.6035], ["Hf", 0.1582, 0.08, 0.6467], ["Sc", 0.8372, 0.291, 0.5607], ["O", 0.4016, 0.3554, 0.4674], ["Hf", 0.8419, 0.6369, 0.7418], ["O", 0.393, 0.3381, 0.6525], ["O", 0.7236, 0.1869, 0.5992], ["O", 0.2025, 0.4862, 0.9427], ["Sc", 0.5933, 0.1631, 0.7473], ["Sc", 0.3419, 0.9578, 0.5444], ["O", 0.3007, 0.4184, 0.5591], ["O", 0.8163, 0.5598, 0.9446], ["Hf", 0.7608, 0.7295, 0.9329], ["O", 0.7117, 0.6827, 0.5032], ["O", 0.8419, 0.2904, 0.6714], ["O", 0.0332, 0.4269, 0.5195], ["O", 0.2024, 0.4347, 0.6897], ["Hf", 0.1345, 0.0039, 0.8841], ["O", 0.176, 0.5967, 0.5932], ["O", 0.7405, 0.4627, 0.7308], ["Hf", 0.0093, 0.4679, 0.9346], ["O", 0.7957, 0.9665, 0.5543], ["Sc", 0.0936, 0.5883, 0.6867]]}, "structure_after_r2scan": {"lattice_angstrom": [[10.9, 0.0, 0.0], [0.0, 10.9, 0.0], [0.0, 0.0, 30.084]], "sites_fractional": [["Ga", 0.9683, 0.9667, 0.4536], ["Ga", 0.2732, 0.2579, 0.4508], ["Ga", 0.042, 0.5533, 0.4732], ["Ga", 0.262, 0.7707, 0.4506], ["Ga", 0.4837, 0.987, 0.4472], ["Ga", 0.7018, 0.2101, 0.4543], ["Ga", 0.4795, 0.5055, 0.452], ["Ga", 0.7394, 0.7352, 0.4446], ["P", 0.1242, 0.3838, 0.416], ["P", 0.3716, 0.1219, 0.4035], ["P", 0.1186, 0.8763, 0.4078], ["P", 0.3721, 0.6336, 0.4049], ["P", 0.6245, 0.3789, 0.4114], ["P", 0.8671, 0.1233, 0.4126], ["P", 0.6137, 0.8654, 0.4044], ["P", 0.8878, 0.6124, 0.4119], ["Ga", 0.0, 0.2548, 0.3669], ["Ga", 0.2446, 0.9976, 0.361], ["Ga", 0.9969, 0.7449, 0.3629], ["Ga", 0.2447, 0.4961, 0.3638], ["Ga", 0.5014, 0.2539, 0.3624], ["Ga", 0.7488, 0.9978, 0.3632], ["Ga", 0.4964, 0.7465, 0.3585], ["Ga", 0.7554, 0.4954, 0.3644], ["P", 0.125, 0.125, 0.317], ["P", 0.375, 0.375, 0.317], ["P", 0.125, 0.625, 0.317], ["P", 0.375, 0.875, 0.317], ["P", 0.625, 0.125, 0.317], ["P", 0.875, 0.375, 0.317], ["P", 0.625, 0.625, 0.317], ["P", 0.875, 0.875, 0.317], ["Ga", 0.0, 0.0, 0.2717], ["Ga", 0.25, 0.25, 0.2717], ["Ga", 0.0, 0.5, 0.2717], ["Ga", 0.25, 0.75, 0.2717], ["Ga", 0.5, 0.0, 0.2717], ["Ga", 0.75, 0.25, 0.2717], ["Ga", 0.5, 0.5, 0.2717], ["Ga", 0.75, 0.75, 0.2717], ["P", 0.125, 0.375, 0.2265], ["P", 0.375, 0.125, 0.2265], ["P", 0.125, 0.875, 0.2265], ["P", 0.375, 0.625, 0.2265], ["P", 0.625, 0.375, 0.2265], ["P", 0.875, 0.125, 0.2265], ["P", 0.625, 0.875, 0.2265], ["P", 0.875, 0.625, 0.2265], ["Ga", 0.0, 0.25, 0.1812], ["Ga", 0.25, 0.0, 0.1812], ["Ga", 0.0, 0.75, 0.1812], ["Ga", 0.25, 0.5, 0.1812], ["Ga", 0.5, 0.25, 0.1812], ["Ga", 0.75, 0.0, 0.1812], ["Ga", 0.5, 0.75, 0.1812], ["Ga", 0.75, 0.5, 0.1812], ["P", 0.125, 0.125, 0.1359], ["P", 0.375, 0.375, 0.1359], ["P", 0.125, 0.625, 0.1359], ["P", 0.375, 0.875, 0.1359], ["P", 0.625, 0.125, 0.1359], ["P", 0.875, 0.375, 0.1359], ["P", 0.625, 0.625, 0.1359], ["P", 0.875, 0.875, 0.1359], ["Ga", 0.0032, 0.9997, 0.0877], ["Ga", 0.2548, 0.2431, 0.0903], ["Ga", 0.0034, 0.4971, 0.0931], ["Ga", 0.2453, 0.7543, 0.0889], ["Ga", 0.4939, 0.0058, 0.0903], ["Ga", 0.7517, 0.2493, 0.0873], ["Ga", 0.5012, 0.5023, 0.0891], ["Ga", 0.747, 0.7531, 0.0922], ["P", 0.133, 0.3762, 0.0493], ["P", 0.3677, 0.1164, 0.0406], ["P", 0.1358, 0.887, 0.0404], ["P", 0.3744, 0.6298, 0.0429], ["P", 0.6287, 0.3822, 0.0414], ["P", 0.8769, 0.1211, 0.0382], ["P", 0.6268, 0.886, 0.0482], ["P", 0.8772, 0.6254, 0.0522], ["Ga", 0.0061, 0.2628, 0.0011], ["Ga", 0.2749, 0.986, 0.9762], ["Ga", 0.9924, 0.7583, 0.0082], ["Ga", 0.2686, 0.4822, 0.0009], ["Ga", 0.4925, 0.2544, 0.0023], ["Ga", 0.7581, 0.9787, 0.9946], ["Ga", 0.4907, 0.7782, 0.0046], ["Ga", 0.781, 0.4958, 0.0014], ["Sc", 0.8318, 0.0018, 0.8874], ["O", 0.2368, 0.7121, 0.6696], ["O", 0.6426, 0.7465, 0.8786], ["O", 0.9553, 0.3868, 0.8822], ["Sc", 0.7719, 0.7722, 0.8323], ["Hf", 0.5576, 0.1406, 0.8943], ["Hf", 0.1585, 0.7259, 0.908], ["O", 0.7352, 0.2478, 0.5123], ["O", 0.6263, 0.4585, 0.6511], ["Sc", 0.6422, 0.0932, 0.5467], ["O", 0.5962, 0.1871, 0.6764], ["O", 0.5717, 0.4075, 0.566], ["O", 0.4751, 0.5746, 0.51], ["O", 0.9784, 0.194, 0.5512], ["O", 0.2596, 0.2015, 0.51], ["O", 0.5851, 0.0933, 0.4796], ["O", 0.4827, 0.1894, 0.5738], ["Hf", 0.3464, 0.8269, 0.7025], ["Sc", 0.5898, 0.8387, 0.6055], ["Hf", 0.3052, 0.3175, 0.717], ["O", 0.2549, 0.1163, 0.9274], ["O", 0.2572, 0.0547, 0.8202], ["O", 0.1767, 0.9996, 0.5849], ["O", 0.9496, 0.6213, 0.64], ["O", 0.7066, 0.4379, 0.8465], ["O", 0.4627, 0.3122, 0.7504], ["O", 0.0552, 0.6673, 0.9618], ["O", 0.8519, 0.8343, 0.985], ["O", 0.2786, 0.8252, 0.7649], ["Hf", 0.8265, 0.3122, 0.8451], ["O", 0.2282, 0.3683, 0.8609], ["O", 0.411, 0.8848, 0.9647], ["O", 0.5165, 0.9512, 0.5623], ["O", 0.252, 0.9406, 0.6624], ["Sc", 0.6303, 0.4758, 0.79], ["O", 0.0202, 0.7281, 0.7264], ["O", 0.9814, 0.0457, 0.9161], ["O", 0.8173, 0.4829, 0.5866], ["O", 0.1771, 0.8964, 0.9347], ["O", 0.1989, 0.6421, 0.4877], ["Hf", 0.8085, 0.4867, 0.6584], ["O", 0.3712, 0.3562, 0.9769], ["O", 0.5234, 0.6586, 0.6032], ["O", 0.512, 0.8179, 0.6689], ["O", 0.1236, 0.845, 0.8534], ["Sc", 0.5491, 0.6191, 0.6699], ["O", 0.4751, 0.9786, 0.8771], ["O", 0.9513, 0.3878, 0.7967], ["O", 0.8686, 0.8096, 0.8881], ["O", 0.1935, 0.6125, 0.7972], ["Sc", 0.8517, 0.7915, 0.6384], ["O", 0.5774, 0.7187, 0.9566], ["O", 0.735, 0.6664, 0.6778], ["O", 0.9428, 0.5013, 0.7124], ["Hf", 0.2303, 0.4212, 0.6222], ["O", 0.9747, 0.0676, 0.6414], ["O", 0.6892, 0.653, 0.7864], ["O", 0.2225, 0.3013, 0.7777], ["O", 0.9648, 0.6626, 0.5198], ["Sc", 0.6282, 0.5809, 0.555], ["O", 0.2071, 0.2386, 0.6103], ["O", 0.062, 0.5904, 0.8789], ["Sc", 0.3121, 0.6205, 0.541], ["O", 0.505, 0.1402, 0.8118], ["Sc", 0.0909, 0.4648, 0.8331], ["Hf", 0.2655, 0.3084, 0.9229], ["Hf", 0.5542, 0.2954, 0.6248], ["Hf", 0.4174, 0.9733, 0.8094], ["O", 0.447, 0.4942, 0.8097], ["O", 0.7055, 0.9616, 0.9354], ["O", 0.4912, 0.9676, 0.745], ["Hf", 0.4787, 0.8007, 0.9025], ["O", 0.7344, 0.1711, 0.8753], ["O", 0.0543, 0.955, 0.7691], ["Sc", 0.1288, 0.2899, 0.5457], ["Sc", 0.6461, 0.9051, 0.7094], ["O", 0.9031, 0.3902, 0.9841], ["O", 0.96, 0.1693, 0.7458], ["O", 0.0091, 0.935, 0.512], ["O", 0.7999, 0.8373, 0.7358], ["O", 0.7295, 0.2748, 0.7795], ["O", 0.0911, 0.2944, 0.9487], ["O", 0.3589, 0.8989, 0.4798], ["Sc", 0.4313, 0.3267, 0.5327], ["Hf", 0.3735, 0.6549, 0.7916], ["O", 0.7221, 0.9321, 0.6475], ["O", 0.2186, 0.1616, 0.7059], ["Sc", 0.1807, 0.8105, 0.6114], ["Hf", 0.9956, 0.5624, 0.5753], ["Hf", 0.8715, 0.3338, 0.7404], ["O", 0.3333, 0.6955, 0.8986], ["O", 0.4321, 0.2708, 0.8843], ["Hf", 0.1189, 0.1345, 0.7808], ["O", 0.0303, 0.1367, 0.8364], ["O", 0.735, 0.0645, 0.725], ["Hf", 0.8504, 0.8099, 0.5295], ["O", 0.4356, 0.6549, 0.7277], ["O", 0.7491, 0.7426, 0.5863], ["Sc", 0.78, 0.1264, 0.6595], ["O", 0.5637, 0.1721, 0.9568], ["O", 0.9879, 0.8257, 0.5944], ["O", 0.8331, 0.8663, 0.4651], ["O", 0.7907, 0.9544, 0.8208], ["Sc", 0.9808, 0.0186, 0.5696], ["O", 0.4455, 0.7917, 0.8272], ["O", 0.3067, 0.798, 0.5642], ["O", 0.9273, 0.697, 0.8023], ["Sc", 0.3793, 0.3158, 0.8213], ["Hf", 0.0927, 0.7808, 0.7892], ["Sc", 0.8713, 0.9973, 0.7645], ["O", 0.0529, 0.4023, 0.6033], ["Hf", 0.1555, 0.0935, 0.6461], ["Sc", 0.8364, 0.306, 0.5601], ["O", 0.402, 0.3613, 0.4681], ["Hf", 0.8367, 0.6514, 0.7443], ["O", 0.3902, 0.3546, 0.6529], ["O", 0.7237, 0.2033, 0.6], ["O", 0.2026, 0.4938, 0.944], ["Sc", 0.5877, 0.1712, 0.7496], ["Sc", 0.3376, 0.9683, 0.5437], ["O", 0.2951, 0.4299, 0.5586], ["O", 0.818, 0.5751, 0.9464], ["Hf", 0.7572, 0.7455, 0.9348], ["O", 0.7097, 0.6926, 0.504], ["O", 0.8403, 0.3062, 0.6727], ["O", 0.0264, 0.4374, 0.5202], ["O", 0.1976, 0.4503, 0.6895], ["Hf", 0.1326, 0.024, 0.8849], ["O", 0.1736, 0.6086, 0.5941], ["O", 0.7352, 0.4778, 0.7324], ["Hf", 0.0077, 0.4822, 0.9357], ["O", 0.792, 0.9781, 0.5555], ["Sc", 0.0879, 0.6041, 0.6881]]}, "definitions": "The barrier for holes is the channel's valence edge less the insulator's, and that for electrons is the insulator's conduction edge less the channel's. By our own rule, the glass's valence edge passes over one filled level for every 20 anions, which in oxides usually puts it 0.2 to 0.7 eV under the highest, and with nitrogen can put it further. Its conduction edge passes over up to as many empty levels that are spread over fewer than ten atoms.", "run_times": ["r²SCAN and HSE06 on the channel's crystal in our DFT code (8 atoms): 15 s on 16 vCPUs (AMD EPYC).", "melt, quench and vibrations of the glass with PET-MAD, 6 runs (99 atoms): 1,914 to 2,050 s each on 4 vCPUs (AMD EPYC).", "r²SCAN relaxation of the glass in our DFT code, 6 runs (99 atoms): 105 to 473 s each on 16 vCPUs (AMD EPYC, Intel Xeon).", "levels of the glass in our DFT code, once with HSE06 and twice with dielectric-dependent PBE0, 6 runs (99 atoms): 345 to 867 s each on 16 vCPUs (AMD EPYC, Intel Xeon).", "melt and quench of the insulator on the channel with PET-MAD, 10 runs (221 atoms): 519 to 1,224 s each on 16 vCPUs (AMD EPYC, Intel Xeon).", "r²SCAN relaxation of the stack in our DFT code, 10 runs (221 atoms): 170 to 660 s each on 16 vCPUs (AMD EPYC, Intel Xeon)."]}